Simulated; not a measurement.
{"formula": "K5Zr2F13", "space_group": "C2/m", "property": "spin–orbit splittings at the band edges", "method": {"name": "r²SCAN with spin–orbit coupling", "program": "dft", "known_error": "In our tests on 11 semiconductors with no atom heavier than tellurium, r²SCAN's split-off energies were typically 5% under the measured ones (in Carrier and Wei, arXiv:cond-mat/0403409), while its gaps are usually too narrow, and its spin splittings have had only one test against measurement (Sakano et al., arXiv:1205.3005)."}, "notes": ["The bands, and so the gap, were made self-consistent with spin–orbit coupling, with no atom moved.", "The crystal has an inversion, which with time reversal keeps every level twofold, so no band's spins are split.", "Coordinates of k are in the reciprocal axes of the conventional cell.", "The remaining notes are on the crystal's structure and ground state.", "The gap of a halide in r²SCAN is typically 25 to 35% too narrow, by our tests."], "values": {"r²SCAN_gap_without_the_coupling_eV": 7.09, "r²SCAN_gap_with_the_coupling_eV": 7.09, "valence_top_at": "zone-boundary point k = (1, 0, −0.5)", "conduction_bottom_at": "Γ", "valence_spin_splitting_meV": 0, "valence_spin_splitting_coefficient_α_eV_Å": 0, "conduction_spin_splitting_meV": 0, "conduction_spin_splitting_coefficient_α_eV_Å": 0}, "structure": {"cell": {"a": 12.521, "b": 6.079, "c": 8.983, "beta": 97.51}, "sites": [["K", "2a", 0, 0, 0], ["K", "4i", 0.1551, 0, 0.4282], ["K", "4i", 0.2788, 0, 0.8422], ["Zr", "4i", 0.4265, 0, 0.2635], ["F", "2d", 0, 0.5, 0.5], ["F", "8j", 0.0506, 0.2823, 0.252], ["F", "8j", 0.1326, 0.2956, 0.9114], ["F", "8j", 0.1723, 0.284, 0.6414]], "relaxed_in": "r²SCAN", "starting_structure": "a guess, made by putting other elements into another crystal's structure, and relaxing or resizing it with learned potentials"}, "ground_state": {"method": "r²SCAN", "program": "dft", "energy_above_hull_meV_per_atom": 1, "magnetic_order": "none"}, "notes_on_the_results": {"notes": ["Without the coupling, neither edge is a threefold level that lies clear of the other bands, so no split-off energy is given."]}, "run_times": {"this_property": ["r²SCAN+SOC single point with band energies (20 atoms, 30 k-points, with a search for the band edges over many further k-points): 15 s on 16 vCPUs (AMD EPYC)."]}}